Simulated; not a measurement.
{"formula": "SrAu3In3", "space_group": "Pmmn", "property": "Bader charges", "method": {"name": "r²SCAN, with Bader's analysis of the density", "program": "our DFT code", "known_error": "In our tests on over 100 crystals, our DFT code's and VASP's mean charges of an element differed by 0.01 e in the median, and by about 0.3 e at most, in perchlorates, where our DFT code's match a calculation with all the electrons."}, "notes": ["Sites are numbered by element in the order of the structure's list, and are given only where an element's atoms differ by 0.05 e or more.", "A Bader charge is not an oxidation state: in a salt it's usually smaller, and in an alloy it also counts how the atoms share the space.", "Our own script averages the atoms' charges, and gives any maximum of the density on a bond between two like atoms of a non-metal or metalloid to those atoms.", "Electrons between the atoms, as in an electride, count as an atom's unless the density has a maximum there.", "The values leave out spin–orbit coupling."], "values": {"mean_charges_e": {"Sr": 1.46, "Au": -0.97, "In": 0.48}, "charges_of_unlike_sites_e": {"Au1": -1.19, "Au2": -0.86, "In1": 0.68, "In2": 0.38}, "mean_basin_volumes_Å3": {"Sr": 19.9, "Au": 26.9, "In": 21.2}}, "structure": {"origin_choice": 2, "cell": {"a": 4.57, "b": 7.838, "c": 9.171}, "sites": [["Sr", "2a", 0.25, 0.25, 0.2275], ["Au", "2b", 0.25, 0.75, 0.4517], ["Au", "4e", 0.25, 0.0202, 0.91], ["In", "2b", 0.25, 0.75, 0.131], ["In", "4e", 0.25, 0.053, 0.6145]], "relaxed_in": "r²SCAN", "starting_structure": "a calculated one from the Materials Project"}, "ground_state": {"method": "r²SCAN", "program": "our DFT code", "energy_above_hull_meV_per_atom": 0, "magnetic_order": "none"}, "run_times": {"this_property": ["Our DFT code, r²SCAN single point with Bader charges (14 atoms, 280 k-points): 14 s on 16 vCPUs (AMD EPYC)."]}}